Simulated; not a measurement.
{"formula": "Rb2CuI2Cl2", "space_group": "Cmce", "property": "Bader charges", "method": {"name": "r²SCAN+U+rVV10 (U = 3 eV on Cu), with Bader's analysis of the density", "program": "our DFT code", "known_error": "In our tests on over 100 crystals, our DFT code's and VASP's mean charges of an element differed by 0.01 e in the median, and by about 0.3 e at most, in perchlorates, where our DFT code's match a calculation with all the electrons."}, "notes": ["A Bader charge is not an oxidation state: in a salt it's usually smaller, and in an alloy it also counts how the atoms share the space.", "Our own script averages the atoms' charges, and gives any maximum of the density on a bond between two like atoms of a non-metal or metalloid to those atoms.", "The values leave out spin–orbit coupling.", "The remaining notes are on the crystal's structure and ground state.", "In our tests on five chlorides and bromides, the gap in r²SCAN with a U was up to 1.5 eV too narrow.", "With spin–orbit coupling a gap in r²SCAN+U+rVV10 is usually too narrow, so it needn't be nearer the real one than the gap without.", "r²SCAN+U+rVV10 can choose the wrong magnetic order, or give one to a crystal that really has none."], "caution": "The crystal's structure or ground state is in some doubt; see the notes after the results.", "values": {"mean_charges_e": {"Rb": 0.84, "Cu": 0.81, "I": -0.57, "Cl": -0.68}, "mean_basin_volumes_Å3": {"Rb": 27.5, "Cu": 12.5, "I": 53.2, "Cl": 27.7}}, "structure": {"cell": {"a": 17.135, "b": 7.325, "c": 7.326}, "sites": [["Rb", "8d", 0.3756, 0, 0], ["Cu", "4a", 0, 0, 0], ["I", "8d", 0.1601, 0, 0], ["Cl", "8f", 0, 0.2171, 0.2172]], "relaxed_in": "r²SCAN+U+rVV10 (U = 3 eV on Cu)", "starting_structure": "a calculated one, made by putting other elements into a structure from the Materials Project or the Crystallography Open Database and relaxing it with the learned potential PET-OMat"}, "ground_state": {"method": "r²SCAN+U+rVV10", "program": "our DFT code", "energy_above_hull_meV_per_atom": 21, "magnetic_order": "antiferromagnetic"}, "notes_on_the_results": {"notes": ["The remaining notes are on the crystal's structure and ground state.", "The ground state's band edges weren't searched for again with spin–orbit coupling, so its gap with that may be too wide."]}, "run_times": {"this_property": ["Our DFT code, r²SCAN+U+rVV10 single point with Bader charges (28 atoms, 48 k-points, spin-polarised): 1.9 min on 16 vCPUs (Intel Xeon)."]}}